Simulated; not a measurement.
{"material": "amorphous SiO₂/largely crystalline HfO₂ with an oxide layer of 75% Ba and 25% Lu", "family": "dipole layers between amorphous silica and largely crystalline hafnia", "design": {"dopant": "Ba", "codopant": "Lu", "share": 25}, "added_cations_1e14_per_cm2": {"Ba": 5.44, "Lu": 1.81}, "method": "Learned potentials made this structure. NEP89 quenched the two films, and PET-MAD relaxed them, and then, with every mass set to 25 u, melted the middle of the stack at 5000 K, held it at 3200 K for 4.5 ps, cooled it to 1400 K in 9 ps and then to 100 K, and relaxed it. r²SCAN at 500 eV (PAW, Γ point, dipole correction) then relaxed it for up to 12 steps, towards 0.12 eV/Å. Atoms tagged 0 stayed where the potentials put them, and those tagged 2 moved as one body. The undoped stacks' and crystalline oxides' values were calculated beforehand in the DFT code, with the same PAW files. A threshold shift is the vacuum step of a blank, which is the same stack with a layer of HfO₂, less this stack's.", "check_against_measurements": "This method missed its check: for six elements, differences between mean shifts were 0.32 V off, where 0.25 was allowed and predicting no change gives 0.44. That supports a large change's direction, and not its size. The other quantities are unchecked. No measured shift was compared for Ba. No measured shift was compared for Lu.", "limits": "There is no silicon channel, gate metal or fixed charge, and the layer was put at the interface by hand. The potentials have no explicit long-range electrostatics. PET-MAD's energies favour large dipoles more than r²SCAN's do, so it probably exaggerates differences between layers. The slab's free faces can set its gap. The melt's height is fixed by an assumed volume for each oxide, which the added thickness mostly repeats.", "note": "This is one small glass. Its step scatters from glass to glass by 0.6 to 1.2 V, depending on the layer, so only the mean of many is a prediction. A state's shares are as the DFT code divides it among the atoms, and another division would give other shares.", "zero_of_the_shifts": "The blank only adds HfO₂ to HfO₂, which should shift nothing, yet its vacuum step lies 0.26 ± 0.05 V from that of the stack with no layer, for an unknown cause. So the zero of these shifts is unsure by about that much, and those from the blank were mostly more negative than the measured ones.", "threshold_shift_of_all_cells_V": {"mean": -1.091, "standard_error": 0.083, "cells": 128, "mean_from_the_stack_with_no_layer": -0.827}, "r2SCAN": {"vacuum_step_hafnia_less_silica_eV": -0.706, "slab_gap_eV": 4.33, "highest_filled_state_shares": {"O": 0.93, "Si": 0.02, "Hf": 0.01, "Lu": 0.02, "Ba": 0.02}, "lowest_empty_state_shares": {"O": 0.4, "Si": 0.0, "Hf": 0.6, "Lu": 0.0, "Ba": 0.0}, "threshold_shift_V": -0.632, "largest_force_left_eV_per_angstrom": 0.078, "dopants": {"Ba": {"effective_coordination_number": 5.85, "oxygen_bond_angstrom": 2.725, "share_of_its_oxygens_on_Si": 0.67, "share_of_its_oxygens_on_Hf": 0.43}, "Lu": {"effective_coordination_number": 4.7, "oxygen_bond_angstrom": 2.159, "share_of_its_oxygens_on_Si": 0.67, "share_of_its_oxygens_on_Hf": 0.22}}, "Si_O_Si_bridges": 40, "oxygens_on_one_Si": 16, "O_O_bonds": 0}, "structure_from_the_learned_potentials": {"cell_angstrom": [10.5, 10.5, 30.0], "elements": "O Si O O O O Si O O O Si O O O Si O O Si O Si O Si O O O Si O Si Si O Si Si O O O O Si O O O O O Si O O O O O Si Si Si Si O O O O O O O O Si O O Si Si Si O O Si O Si O Hf O O O Hf Hf Hf O O O Hf Hf O O O Hf Hf O O Hf O O O O Hf O O Hf Hf Hf O O O O O O Hf O Hf O O O O O Hf O Hf Hf O Hf O Hf O O O O O O Hf O Hf O O O O O Hf Hf O O O O Lu O O Ba O O O O O Ba Ba O Ba Ba O Lu Ba", "tags": "10101111011001011011101010001011110111000010000100101010010000010110110022222221112212211212111112211222112221112121212121212121221122121211121111111111111111111", "positions_angstrom": [[6.964, 9.414, 15.457], [9.276, 6.598, 9.039], [0.436, 10.492, 10.202], [2.996, 5.014, 5.322], [6.489, 2.551, 11.192], [0.499, 7.958, 15.092], [1.885, 4.606, 13.125], [10.348, 0.223, 12.755], [1.563, 6.036, 7.053], [8.967, 6.362, 10.627], [9.714, 10.28, 11.369], [9.256, 2.443, 7.606], [2.486, 1.594, 9.046], [1.401, 10.416, 15.585], [8.118, 1.306, 7.495], [8.43, 0.793, 11.164], [9.024, 8.833, 11.264], [5.619, 5.34, 8.593], [3.02, 0.475, 11.255], [1.734, 0.956, 10.354], [4.834, 9.318, 17.012], [3.418, 9.474, 7.576], [4.502, 10.259, 14.415], [8.483, 7.932, 8.52], [4.43, 8.947, 11.912], [4.455, 5.193, 6.025], [5.246, 6.572, 5.662], [1.819, 4.564, 6.389], [4.249, 10.026, 10.684], [4.248, 5.209, 7.682], [6.486, 4.274, 17.239], [0.495, 3.694, 10.588], [3.344, 4.008, 13.145], [1.419, 4.755, 11.462], [0.328, 7.123, 8.985], [1.901, 6.088, 13.892], [0.701, 9.18, 16.254], [0.755, 3.746, 13.958], [0.644, 3.569, 8.893], [4.739, 2.2, 7.739], [10.146, 8.079, 6.611], [4.772, 8.794, 7.0], [1.25, 7.57, 13.69], [6.522, 4.073, 8.074], [7.016, 1.912, 6.461], [3.622, 9.763, 9.178], [6.17, 6.789, 8.12], [5.704, 0.188, 10.556], [5.922, 2.996, 6.983], [5.887, 7.631, 6.747], [6.995, 1.229, 10.489], [8.675, 8.676, 7.095], [4.804, 7.94, 14.577], [8.685, 10.321, 7.144], [1.23, 2.297, 11.133], [0.257, 4.085, 6.286], [2.465, 3.141, 6.91], [0.355, 7.487, 12.37], [2.119, 8.528, 7.429], [7.323, 1.287, 8.91], [10.026, 3.853, 7.74], [3.101, 0.407, 6.843], [5.366, 3.873, 5.723], [9.282, 7.386, 11.945], [0.922, 7.451, 7.492], [5.393, 9.277, 15.5], [8.422, 6.848, 13.16], [9.201, 5.213, 8.14], [4.018, 8.956, 13.495], [5.444, 5.268, 10.16], [3.167, 1.871, 7.591], [7.318, 8.254, 6.257], [9.693, 2.389, 23.149], [8.338, 9.393, 24.609], [3.087, 5.888, 24.619], [8.338, 5.888, 24.61], [9.706, 5.888, 23.142], [7.036, 4.136, 24.248], [9.705, 9.39, 23.14], [9.441, 5.828, 20.98], [7.838, 4.549, 16.428], [4.198, 4.141, 19.125], [1.791, 7.638, 24.249], [7.043, 7.639, 24.24], [4.157, 5.899, 21.04], [8.279, 0.653, 22.659], [5.888, 2.391, 24.677], [0.174, 2.38, 19.196], [8.103, 7.655, 20.508], [3.029, 4.131, 22.668], [0.026, 2.453, 17.145], [1.783, 0.641, 24.256], [1.424, 4.043, 18.951], [4.202, 9.43, 20.907], [6.747, 4.243, 18.918], [9.576, 7.588, 19.05], [5.43, 9.385, 19.144], [0.635, 2.389, 24.678], [5.558, 4.136, 22.864], [5.42, 2.362, 19.292], [2.762, 4.121, 20.506], [4.453, 5.889, 23.146], [0.31, 4.136, 22.866], [5.898, 5.894, 24.669], [1.37, 0.687, 18.878], [9.416, 2.399, 20.992], [3.042, 7.641, 22.664], [5.557, 0.643, 22.864], [4.441, 2.39, 23.155], [1.654, 2.361, 20.761], [2.729, 0.641, 20.484], [1.689, 6.133, 20.217], [5.899, 9.387, 24.67], [6.893, 9.37, 20.698], [5.568, 7.64, 22.852], [6.597, 0.6, 18.895], [7.036, 0.642, 24.248], [6.883, 2.405, 20.698], [4.453, 9.39, 23.148], [0.07, 9.485, 19.031], [3.079, 2.392, 24.637], [2.878, 7.676, 20.608], [8.28, 4.13, 22.66], [8.088, 4.15, 20.588], [0.646, 5.892, 24.673], [9.432, 9.41, 20.935], [3.087, 9.392, 24.62], [4.08, 0.76, 18.967], [0.309, 0.643, 22.865], [3.028, 0.652, 22.67], [5.455, 5.956, 19.365], [4.09, 7.55, 19.006], [1.785, 4.136, 24.255], [8.33, 2.391, 24.628], [0.144, 5.714, 17.018], [0.32, 7.64, 22.856], [9.344, 4.086, 19.026], [8.293, 7.641, 22.655], [7.992, 0.616, 20.542], [0.071, 5.69, 18.996], [6.913, 5.919, 20.785], [0.645, 9.386, 24.672], [4.164, 2.368, 20.994], [9.748, 9.452, 16.951], [9.95, 2.272, 12.984], [5.503, 5.59, 17.215], [1.634, 9.242, 20.434], [3.088, 6.691, 16.617], [9.538, 3.592, 11.237], [9.307, 0.662, 19.018], [8.775, 2.671, 14.555], [6.669, 7.661, 18.909], [2.455, 8.621, 13.521], [8.13, 1.014, 16.491], [2.872, 1.446, 16.571], [1.465, 8.562, 17.588], [7.234, 4.782, 12.076], [8.326, 7.286, 16.018], [5.789, 2.792, 17.165], [9.913, 3.949, 15.901], [4.043, 3.286, 10.91]]}, "structure_after_r2SCAN": {"cell_angstrom": [10.5, 10.5, 30.0], "elements": "O Si O O O O Si O O O Si O O O Si O O Si O Si O Si O O O Si O Si Si O Si Si O O O O Si O O O O O Si O O O O O Si Si Si Si O O O O O O O O Si O O Si Si Si O O Si O Si O Hf O O O Hf Hf Hf O O O Hf Hf O O O Hf Hf O O Hf O O O O Hf O O Hf Hf Hf O O O O O O Hf O Hf O O O O O Hf O Hf Hf O Hf O Hf O O O O O O Hf O Hf O O O O O Hf Hf O O O O Lu O O Ba O O O O O Ba Ba O Ba Ba O Lu Ba", "tags": "10101111011001011011101010001011110111000010000100101010010000010110110022222221112212211212111112211222112221112121212121212121221122121211121111111111111111111", "positions_angstrom": [[6.864, 9.588, 14.851], [9.276, 6.598, 9.039], [0.487, 10.424, 10.201], [2.996, 5.014, 5.322], [6.538, 2.566, 11.202], [0.486, 8.073, 14.672], [1.874, 4.597, 12.994], [10.301, 0.121, 12.736], [1.563, 6.036, 7.053], [8.825, 6.336, 10.566], [9.718, 10.231, 11.317], [9.256, 2.443, 7.606], [2.486, 1.594, 9.046], [1.646, 10.431, 15.11], [8.118, 1.306, 7.495], [8.515, 0.852, 11.112], [8.921, 8.849, 11.162], [5.619, 5.34, 8.593], [3.089, 0.466, 11.237], [1.772, 0.91, 10.354], [4.793, 9.71, 16.486], [3.418, 9.474, 7.576], [4.413, 10.346, 13.852], [8.483, 7.932, 8.52], [4.487, 8.782, 11.62], [4.455, 5.193, 6.025], [5.246, 6.572, 5.662], [1.819, 4.564, 6.389], [4.318, 10.027, 10.611], [4.248, 5.209, 7.682], [6.248, 4.535, 16.548], [0.538, 3.674, 10.54], [3.276, 3.902, 13.225], [1.545, 4.709, 11.329], [0.328, 7.123, 8.985], [1.9, 6.131, 13.615], [0.732, 9.336, 15.756], [0.651, 3.813, 13.738], [0.644, 3.569, 8.893], [4.739, 2.2, 7.739], [10.146, 8.079, 6.611], [4.772, 8.794, 7.0], [1.202, 7.582, 13.311], [6.522, 4.073, 8.074], [7.016, 1.912, 6.461], [3.622, 9.763, 9.178], [6.17, 6.789, 8.12], [5.754, 0.219, 10.554], [5.922, 2.996, 6.983], [5.887, 7.631, 6.747], [7.039, 1.258, 10.49], [8.675, 8.676, 7.095], [4.629, 8.03, 14.308], [8.685, 10.321, 7.144], [1.214, 2.244, 11.114], [0.257, 4.085, 6.286], [2.465, 3.141, 6.91], [0.26, 7.364, 12.052], [2.119, 8.528, 7.429], [7.323, 1.287, 8.91], [10.026, 3.853, 7.74], [3.101, 0.407, 6.843], [5.366, 3.873, 5.723], [9.157, 7.383, 11.813], [0.922, 7.451, 7.492], [5.299, 9.462, 14.998], [8.359, 6.914, 13.087], [9.201, 5.213, 8.14], [3.908, 8.946, 13.131], [5.408, 5.233, 10.152], [3.167, 1.871, 7.591], [7.318, 8.254, 6.257], [9.524, 2.658, 22.447], [8.169, 9.662, 23.908], [2.918, 6.158, 23.918], [8.168, 6.158, 23.909], [9.536, 6.157, 22.44], [6.867, 4.405, 23.546], [9.536, 9.659, 22.439], [9.286, 6.073, 20.276], [7.571, 4.832, 15.702], [4.004, 4.426, 18.412], [1.622, 7.908, 23.547], [6.873, 7.908, 23.539], [3.996, 6.166, 20.342], [8.11, 0.922, 21.957], [5.719, 2.66, 23.975], [0.02, 2.621, 18.531], [7.922, 7.925, 19.824], [2.86, 4.4, 21.966], [-0.12, 2.614, 16.494], [1.614, 0.91, 23.554], [1.247, 4.314, 18.276], [4.028, 9.711, 20.23], [6.565, 4.49, 18.21], [9.369, 7.847, 18.365], [5.266, 9.668, 18.505], [0.466, 2.658, 23.977], [5.389, 4.406, 22.162], [5.239, 2.635, 18.613], [2.603, 4.395, 19.82], [4.284, 6.158, 22.445], [0.14, 4.406, 22.164], [5.728, 6.163, 23.967], [1.201, 0.929, 18.233], [9.245, 2.678, 20.292], [2.872, 7.91, 21.963], [5.388, 0.912, 22.163], [4.272, 2.66, 22.454], [1.491, 2.635, 20.078], [2.564, 0.914, 19.804], [1.543, 6.409, 19.527], [5.729, 9.657, 23.969], [6.733, 9.64, 20.028], [5.399, 7.91, 22.151], [6.433, 0.899, 18.246], [6.867, 0.911, 23.546], [6.704, 2.693, 20.024], [4.283, 9.66, 22.447], [-0.077, 9.749, 18.428], [2.91, 2.661, 23.935], [2.71, 7.966, 19.916], [8.111, 4.399, 21.958], [7.915, 4.398, 19.88], [0.477, 6.162, 23.971], [9.262, 9.666, 20.256], [2.918, 9.661, 23.919], [3.905, 1.064, 18.29], [0.14, 0.912, 22.164], [2.859, 0.922, 21.968], [5.297, 6.238, 18.686], [3.961, 7.834, 18.344], [1.615, 4.405, 23.554], [8.16, 2.66, 23.926], [-0.037, 5.968, 16.412], [0.151, 7.909, 22.154], [9.159, 4.336, 18.285], [8.124, 7.91, 21.953], [7.814, 0.9, 19.867], [-0.105, 5.958, 18.386], [6.758, 6.17, 20.086], [0.476, 9.656, 23.97], [3.997, 2.667, 20.301], [9.767, 9.778, 16.327], [9.905, 2.219, 12.781], [5.3, 5.864, 16.558], [1.465, 9.53, 19.84], [2.803, 6.658, 16.178], [9.579, 3.644, 11.158], [9.134, 0.921, 18.362], [8.522, 2.906, 14.05], [6.526, 7.932, 18.222], [2.36, 8.627, 12.968], [7.924, 1.181, 15.937], [2.76, 1.863, 15.83], [1.325, 8.666, 17.154], [7.226, 4.708, 12.325], [8.214, 7.568, 15.692], [5.546, 3.062, 16.455], [9.678, 4.201, 15.446], [4.101, 3.236, 10.923]]}, "run_times": ["melt and quench of 2 cells with the learned potential PET-MAD, 64 runs (161 atoms): 1,954 to 5,116 s each on 4 vCPUs (AMD EPYC, Intel Xeon).", "r²SCAN relaxation, 128 runs (161 atoms): 110 to 1,022 s each on 16 vCPUs (AMD EPYC, Intel Xeon).", "HSE06 single point, 4 runs (161 atoms): 421 to 685 s each on 16 vCPUs (AMD EPYC, Intel Xeon)."]}